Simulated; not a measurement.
{"property": "how strain changes a hop's barrier", "host": "zinc-blende BN", "formula": "BN", "defect": "an interstitial Cu", "symbol": "Cu_i", "method": "Plane-wave PAW DFT, in a supercell of 256 sites with one k-point away from Γ, Gaussian smearing of 0.01 eV and no symmetry, at 0 K and without vibrations, dispersion or spin–orbit coupling. The starts are the lowest form and the highest saddle of the lowest path for long-range travel that a search with elastic bands had found in r²SCAN, without strain and with an older build. r²SCAN relaxed the atoms to 0.005 eV/Å without strain, and to 0.01 at each strain of the series. The saddle, to twice those forces, came from a minimum-mode search that tested its curvature and order once but not its ends, and was mostly followed by relaxations across that mode and our own Newton steps along it. HSE06 and PBEsol each moved the atoms again, without strain. Each method has its own lattice and elastic constants, and its cutoff's middle is 570 eV in r²SCAN, 510 eV in HSE06 and 510 eV in PBEsol. Each relaxed cell was searched for lower electronic states. A strained one starts from the unstrained structure and magnetic order, so another form may come lower under strain. Dipoles come from the stress less the perfect supercell's, averaged over the defect's own symmetry. Charged formation energies have Kumagai and Oba's correction, with r²SCAN's static permittivity and its slope in the strain. Their dipoles take the band edge's own slope, in place of the program's estimated offset. A barrier is a plain difference of energies.", "known_error": "This kind missed its check against measurements. The main methods missed five measured migration volumes, all small, by 93% of their mean size on average. Only one was in a host with a gap, germanium, where r²SCAN has the right sign but over twice the size. No saddle's anisotropy was checked. A migration volume can depend on the supercell's size, mostly in oxides and Ge. In r²SCAN a larger supercell changed 13 of 77 migration volumes by over 10% and 0.5 Å³, with a median of 19% among those. Ten of them were among the 32 in oxides, and two among the five in Ge.", "definitions": "Strain and stress are positive in tension. The conventional cell's a lies along x and its b in the plane of x and y, and tensors are listed as xx, yy, zz, yz, xz and xy. The elastic dipole is minus the formation energy's slope in the strain, with the atoms' chemical potentials fixed. The relaxation volume is that energy's slope in the pressure, where 1 Å³ is 6.24 meV/GPa. It's the crystal's change of volume at a fixed number of sites. An atom's listed neighbours are only its nearest, and may leave out bonds that are over about a tenth longer. A charged defect's values depend on where its electrons go, and have the Fermi level tied to the valence band's top unless they name the conduction band. Where a strain splits either edge, dipoles and slopes take its mean. The barrier is the saddle's energy over the lowest form's, which needn't lie beside it, and leaves out the defect's formation. The migration dipole is the saddle's less the mean over the lowest form's orientations, and a positive migration volume means that pressure raises the barrier. Under biaxial strain the crystal is a film on the named plane with a free face, and under uniaxial stress a bar along the named direction with free sides, both by linear elasticity. Slopes are for the printed orientation under each equivalent plane or direction. The series takes at each sign the one that lowers the energy most, as if the defect could turn, and does so for the form and the saddle separately, so it gives the easiest copy of this hop, which needn't be enough for long-range travel. The barrier's slopes hold only while a strain splits the lowest form's orientations by less than kT.", "notes": ["This charge needn't be the stable one at a given Fermi level."], "host_crystal": {"space_group": "F-43m", "a_b_c_Å": {"r²SCAN": [3.61, 3.61, 3.61], "HSE06": [3.596, 3.596, 3.596], "PBEsol": [3.606, 3.606, 3.606]}, "volume_per_atom_Å3": {"r²SCAN": 5.88, "HSE06": 5.81, "PBEsol": 5.86}, "bulk_modulus_GPa": {"r²SCAN": 390, "HSE06": 404, "PBEsol": 386}, "elastic_constants_in_r²SCAN_GPa": {"C11": 823, "C12": 174, "C44": 467}, "band_gap_eV": {"r²SCAN": 5.0, "HSE06": 5.8, "PBEsol": 4.29}, "gap_under_pressure_meV_per_GPa": {"r²SCAN": 3.3, "HSE06": 3.3, "PBEsol": 2.7}}, "lowest_form": {"charge": 1, "net_spin_μB": 0, "structure_in_r²SCAN": {"point_group_within_0.04_Å": "3", "in_words": "One Cu lies between the sites, with 3 N at 1.77 Å, 3 B at 1.83 Å and 1 B at 2.37 Å. The host's other largest moves are B by 0.41 Å, B by 0.41 Å, B by 0.41 Å and N by 0.32 Å.", "nearest_atoms_Å": ["Cu 0.00 0.00 0.00", "N -1.58 0.66 -0.41", "N 0.41 -1.58 -0.66", "N 0.66 0.41 1.58", "B 1.66 -0.32 0.70", "B -0.70 1.66 0.32", "B -0.32 -0.70 -1.66", "B 1.37 1.37 -1.37"]}, "Bader_charges_and_volumes_in_r²SCAN": "Cu +0.55 e and 7.0 Å³; the perfect host's B +2.26 e and 1.5 Å³; the perfect host's N -2.26 e and 10.3 Å³", "elastic_dipole_eV": {"r²SCAN": [40.7, 40.7, 40.7, 9.7, 9.7, -9.7], "HSE06": [41.2, 41.2, 41.2, 9.8, 9.8, -9.8], "PBEsol": [39.3, 39.3, 39.3, 8.6, 8.6, -8.6]}, "relaxation_volume_Å3": {"r²SCAN": 16.7, "HSE06": 16.3, "PBEsol": 16.3}, "relaxation_volume_with_the_Fermi_level_at_the_conduction_band_Å3": {"r²SCAN": 17.2, "HSE06": 16.8, "PBEsol": 16.7}}, "saddle": {"charge": 1, "net_spin_μB": 0, "structure_in_r²SCAN": {"point_group_within_0.04_Å": "m", "in_words": "One Cu lies between the sites, with 4 B at 1.71 to 1.91 Å, 1 N at 1.76 Å, 4 N at 1.92 to 2.00 Å and 1 N at 2.21 Å. One B has 1 N at 1.41 Å, 2 N at 1.59 Å and 1 Cu at 1.71 Å, and lies 0.51 Å from a site of B, which in the perfect crystal has 4 neighbours at a mean 1.56 Å. The host's other largest moves are N by 0.34 Å.", "nearest_atoms_Å": ["B -0.58 0.58 0.21", "Cu 0.58 -0.58 -0.21", "N -1.21 1.21 1.30", "N -1.30 -0.60 -0.58", "N 0.60 1.30 -0.58", "N 0.83 -0.83 1.51", "B 1.73 -1.73 0.53", "B -0.27 -1.63 -1.56", "B 1.63 0.27 -1.56", "N 0.68 -2.56 -0.54", "N 2.56 -0.68 -0.54", "N 0.67 -0.67 -2.42"]}, "Bader_charges_and_volumes_in_r²SCAN": "Cu +0.55 e and 6.6 Å³; B +2.11 e and 1.8 Å³", "elastic_dipole_eV": {"r²SCAN": [37.7, 37.7, 37.7, -7.4, 7.4, -13.5], "HSE06": [37.9, 37.9, 37.9, -8.0, 8.0, -13.5], "PBEsol": [36.7, 36.7, 36.7, -7.3, 7.3, -13.1]}, "relaxation_volume_Å3": {"r²SCAN": 15.5, "HSE06": 15.0, "PBEsol": 15.2}, "relaxation_volume_with_the_Fermi_level_at_the_conduction_band_Å3": {"r²SCAN": 16.0, "HSE06": 15.6, "PBEsol": 15.7}}, "hop": {"largest_moves_between_its_ends": "Cu by (0.9, 0.9, 0.0) Å", "barrier_eV": {"r²SCAN": 0.5, "HSE06": 0.41, "PBEsol": 0.48}, "migration_dipole_eV": {"r²SCAN": [-3.0, -3.0, -3.0, -7.4, 7.4, -13.5], "HSE06": [-3.3, -3.3, -3.2, -8.0, 8.0, -13.5], "PBEsol": [-2.6, -2.6, -2.6, -7.3, 7.3, -13.1]}, "migration_volume_Å3": {"r²SCAN": -1.2, "HSE06": -1.3, "PBEsol": -1.1}, "slopes_of_the_barrier": {"meV_per_%_of_biaxial_strain": {"(0 0 1), (0 1 0), (1 0 0)": {"r²SCAN": 48, "HSE06": 51, "PBEsol": 40}}, "meV_per_%_of_strain_under_uniaxial_stress": {"[1 1 0]": {"r²SCAN": 159, "HSE06": 159, "PBEsol": 151}, "[1 -1 0]": {"r²SCAN": -110, "HSE06": -108, "PBEsol": -109}, "[1 0 -1], [0 1 1]": {"r²SCAN": 98, "HSE06": 104, "PBEsol": 92}, "[0 1 -1], [1 0 1]": {"r²SCAN": -50, "HSE06": -53, "PBEsol": -52}}}, "classical_rates_with_an_assumed_prefactor_of_1e13_per_s": {"at_400_°C": {"log10_of_hops_per_s": {"r²SCAN": 9.3, "HSE06": 9.9, "PBEsol": 9.4}, "factor_at_1_GPa_of_pressure": {"r²SCAN": 1.1, "HSE06": 1.1, "PBEsol": 1.1}, "range_of_the_methods_in_decades": 0.7}}}, "agreement_of_the_methods": "Each of the defect's volumes and slopes has 3 methods. Of the 10 that aren't close to zero, they agree on every sign, and their range is a median 4% of the largest size.", "series_in_r²SCAN": {"hydrostatic_pressure": {"volume_change_%": [-1.5, 0.0, 1.5], "pressure_GPa": [6.04, 0.0, -5.69], "lowest_form": {"mean_distance_from_Cu_to_its_3_nearest_N_Å": [1.758, 1.766, 1.773]}, "saddle": {"mean_distance_from_Cu_to_its_4_nearest_B_Å": [1.817, 1.826, 1.835]}, "barrier_eV": [0.454, 0.5, 0.545]}, "biaxial_strain_on_(0 0 1)_unless_another_is_named": {"strain_%": [-2.0, -1.0, 0.0, 1.0, 2.0], "stress_GPa": [-19.91, -9.59, 0.0, 8.9, 17.17], "volume_change_per_unit_strain": 1.58, "lowest_form": {"mean_distance_from_Cu_to_its_3_nearest_N_Å": [1.75, 1.758, 1.766, 1.774, 1.783]}, "saddle": {"mean_distance_from_Cu_to_its_4_nearest_B_Å": [1.81, 1.818, 1.826, 1.835, 1.844]}, "barrier_eV": [0.414, 0.454, 0.5, 0.55, 0.601]}, "uniaxial_stress_along_[1 1 0]_unless_another_is_named": {"strain_%": [-1.0, 0.0, 1.0], "stress_GPa": [-9.6, 0.0, 8.99], "volume_change_per_unit_strain": 0.79, "lowest_form": {"direction": ["[1 1 0]", null, "[1 -1 0]"], "mean_distance_from_Cu_to_its_3_nearest_N_Å": [1.763, 1.766, 1.771]}, "saddle": {"direction": ["[1 1 0]", null, "[1 -1 0]"], "mean_distance_from_Cu_to_its_4_nearest_B_Å": [1.827, 1.826, 1.835]}, "barrier_eV": [0.442, 0.5, 0.494]}}, "run_times": ["r²SCAN relaxation and search for lower states of the perfect supercell, in the DFT code (256 atoms): 100 s on 8 vCPUs (AMD EPYC).", "r²SCAN relaxation and search for lower states, in the DFT code (257 atoms): 256 s on 8 vCPUs (AMD EPYC).", "r²SCAN relaxations and searches for lower states under strain of the perfect supercell, in the DFT code, 4 runs (256 atoms): 153 to 277 s each on 8 vCPUs (AMD EPYC).", "r²SCAN relaxations and searches for lower states under strain, in the DFT code (257 atoms): 1,222 s on 8 vCPUs (AMD EPYC).", "r²SCAN saddle search and search for lower states, in the DFT code (257 atoms): 709 s on 8 vCPUs (AMD EPYC).", "r²SCAN saddle searches and searches for lower states under strain, in the DFT code (257 atoms): 1,415 s on 8 vCPUs (AMD EPYC).", "HSE06 relaxation and search for lower states of the perfect supercell, in the DFT code (256 atoms): 29 s on one H200.", "HSE06 relaxation and search for lower states, in the DFT code (257 atoms): 26 s on one H200.", "HSE06 saddle search and search for lower states, in the DFT code (257 atoms): 33 s on one H200.", "PBEsol relaxation and search for lower states of the perfect supercell, in the DFT code (256 atoms): 63 s on 8 vCPUs (AMD EPYC).", "PBEsol relaxation and search for lower states, in the DFT code (257 atoms): 119 s on 8 vCPUs (AMD EPYC).", "PBEsol saddle search and search for lower states, in the DFT code (257 atoms): 84 s on 8 vCPUs (AMD EPYC)."]}